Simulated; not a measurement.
{"material": "amorphous SiO₂/largely crystalline HfO₂ with an oxide layer of 75% Ag and 25% Be", "family": "dipole layers between amorphous silica and largely crystalline hafnia", "design": {"dopant": "Be", "codopant": "Ag", "share": 75}, "added_cations_1e14_per_cm2": {"Ag": 5.44, "Be": 1.81}, "method": "Learned potentials made this structure. NEP89 quenched the two films, and PET-MAD relaxed them, and then, with every mass set to 25 u, melted the middle of the stack at 5000 K, held it at 3200 K for 4.5 ps, cooled it to 1400 K in 9 ps and then to 100 K, and relaxed it. r²SCAN at 500 eV (PAW, Γ point, dipole correction) then relaxed it for up to 12 steps, towards 0.12 eV/Å. Atoms tagged 0 stayed where the potentials put them, and those tagged 2 moved as one body. The undoped stacks' and crystalline oxides' values were calculated beforehand in the DFT code, with the same PAW files. A threshold shift is the vacuum step of a blank, which is the same stack with a layer of HfO₂, less this stack's.", "check_against_measurements": "This method missed its check: for six elements, differences between mean shifts were 0.32 V off, where 0.25 was allowed and predicting no change gives 0.44. That supports a large change's direction, and not its size. The other quantities are unchecked. No measured shift was compared for Ag. No measured shift was compared for Be.", "limits": "There is no silicon channel, gate metal or fixed charge, and the layer was put at the interface by hand. The potentials have no explicit long-range electrostatics. PET-MAD's energies favour large dipoles more than r²SCAN's do, so it probably exaggerates differences between layers. The slab's free faces can set its gap. The melt's height is fixed by an assumed volume for each oxide, which the added thickness mostly repeats.", "note": "This is one small glass. Its step scatters from glass to glass by 0.6 to 1.2 V, depending on the layer, so only the mean of many is a prediction. A state's shares are as the DFT code divides it among the atoms, and another division would give other shares.", "zero_of_the_shifts": "The blank only adds HfO₂ to HfO₂, which should shift nothing, yet its vacuum step lies 0.26 ± 0.05 V from that of the stack with no layer, for an unknown cause. So the zero of these shifts is unsure by about that much, and those from the blank were mostly more negative than the measured ones.", "threshold_shift_of_all_cells_V": {"mean": -0.872, "standard_error": 0.078, "cells": 122, "mean_from_the_stack_with_no_layer": -0.612}, "r2SCAN": {"vacuum_step_hafnia_less_silica_eV": -1.831, "slab_gap_eV": 2.284, "highest_filled_state_shares": {"Si": 0.03, "O": 0.69, "Hf": 0.01, "Ag": 0.26, "Be": 0.0}, "lowest_empty_state_shares": {"Si": 0.03, "O": 0.4, "Hf": 0.04, "Ag": 0.53, "Be": 0.01}, "threshold_shift_V": 0.869, "largest_force_left_eV_per_angstrom": 0.076, "dopants": {"Ag": {"effective_coordination_number": 2.87, "oxygen_bond_angstrom": 2.283, "share_of_its_oxygens_on_Si": 0.5, "share_of_its_oxygens_on_Hf": 0.67}, "Be": {"effective_coordination_number": 2.97, "oxygen_bond_angstrom": 1.562, "share_of_its_oxygens_on_Si": 0.5, "share_of_its_oxygens_on_Hf": 0.5}}, "Si_O_Si_bridges": 43, "oxygens_on_one_Si": 10, "O_O_bonds": 0}, "structure_from_the_learned_potentials": {"cell_angstrom": [10.5, 10.5, 28.0], "elements": "Si O Si O O Si Si O Si O O O O Si O Si O O O O Si O Si O O Si Si Si O O O O Si O O Si O O O Si O O O Si O Si O O O O O O O Si Si O O O O O O O Si Si Si O Si O O Si O O Hf Hf Hf Hf Hf O O O Hf Hf O Hf Hf O O O O O O Hf O O O O O O Hf Hf O Hf O O O O O O Hf O O O Hf O Hf O Hf Hf O O O O O Hf O Hf O O O O O Hf Hf O Hf Hf O O O O O O O O Ag Ag O O Ag Be Ag O O Be O Ag Ag", "tags": "1111001010010000000001011110000101010010101000101011001100011111111100112221222221112211211212121111121211121212221211212212121212211221211121221111111111111", "positions_angstrom": [[7.154, 4.791, 8.906], [6.343, 2.905, 16.978], [1.852, 1.034, 13.254], [8.335, 7.585, 15.794], [0.617, 8.298, 5.593], [5.634, 7.336, 8.274], [5.67, 3.968, 11.263], [6.863, 6.361, 8.723], [7.746, 6.434, 14.766], [8.092, 10.269, 7.669], [0.619, 5.64, 5.729], [5.008, 8.04, 9.562], [3.835, 1.949, 5.103], [0.667, 4.243, 6.559], [4.625, 6.351, 7.448], [8.202, 0.136, 6.075], [4.425, 3.103, 7.344], [7.179, 9.641, 5.263], [0.771, 4.534, 8.157], [8.822, 2.155, 8.303], [4.677, 1.736, 8.183], [5.871, 4.13, 9.655], [8.435, 2.931, 6.937], [2.38, 8.614, 9.453], [6.909, 4.767, 11.992], [3.098, 5.754, 11.212], [3.127, 0.914, 10.571], [1.352, 7.004, 6.189], [7.817, 1.752, 5.952], [5.42, 7.312, 5.101], [9.778, 3.491, 6.237], [0.021, 9.424, 10.331], [3.579, 0.453, 5.746], [5.955, 2.393, 11.653], [2.006, 3.444, 6.126], [3.7, 8.514, 10.369], [9.753, 10.49, 5.594], [1.272, 7.04, 7.822], [3.538, 7.32, 11.494], [5.799, 8.831, 5.668], [3.912, 10.009, 10.968], [2.869, 7.014, 5.64], [3.04, 0.791, 14.394], [7.788, 0.97, 8.718], [6.238, 1.427, 8.507], [0.658, 9.84, 6.091], [8.433, 4.583, 9.895], [2.009, 0.063, 5.536], [0.232, 6.299, 10.117], [0.725, 9.852, 7.7], [7.813, 0.752, 10.346], [6.105, 6.354, 14.887], [3.978, 0.544, 7.324], [3.627, 3.347, 5.948], [0.308, 6.232, 11.741], [1.848, 0.636, 9.637], [5.976, 8.555, 7.261], [4.214, 4.76, 5.35], [7.401, 4.099, 7.46], [1.77, 5.543, 12.136], [0.268, 7.722, 12.355], [4.03, 1.89, 9.661], [8.43, 4.353, 11.511], [1.244, 5.875, 8.943], [7.406, 1.562, 11.723], [4.254, 4.69, 11.631], [1.155, 9.718, 9.258], [9.697, 5.106, 12.178], [4.566, 9.791, 5.185], [4.319, 6.324, 5.845], [8.536, 2.763, 11.911], [2.693, 5.592, 9.649], [6.834, 4.401, 21.367], [9.422, 2.647, 22.465], [4.171, 9.65, 22.458], [2.564, 4.359, 17.506], [9.424, 9.647, 22.463], [8.275, 0.901, 22.891], [5.425, 6.148, 20.882], [2.703, 6.15, 21.078], [1.588, 4.4, 21.369], [5.363, 6.086, 18.744], [4.15, 5.879, 17.04], [0.038, 2.746, 18.696], [9.421, 6.146, 22.465], [5.465, 4.403, 22.842], [1.4, 7.907, 19.266], [1.295, 9.295, 17.069], [0.215, 7.902, 22.831], [4.102, 8.054, 18.475], [6.608, 4.328, 19.194], [1.588, 7.901, 21.362], [4.669, 3.889, 14.275], [8.273, 4.4, 22.893], [0.956, 10.255, 12.841], [0.214, 4.396, 22.839], [8.278, 4.919, 15.398], [0.862, 0.898, 19.153], [4.252, 5.818, 15.043], [2.594, 7.781, 17.181], [4.127, 0.844, 18.675], [6.837, 7.895, 21.363], [1.117, 2.966, 17.104], [2.701, 2.652, 21.082], [6.696, 0.917, 19.165], [4.08, 4.325, 18.943], [1.27, 2.42, 13.944], [0.176, 2.642, 20.883], [5.168, 2.615, 18.589], [7.955, 6.146, 21.071], [6.943, 6.169, 17.52], [5.422, 2.658, 20.882], [6.838, 0.9, 21.364], [2.7, 9.651, 21.07], [0.14, 9.544, 18.706], [5.464, 0.902, 22.83], [3.155, 2.818, 14.92], [5.252, 9.741, 18.766], [8.275, 7.893, 22.891], [1.352, 4.397, 19.27], [7.95, 2.652, 21.077], [3.024, 7.904, 22.889], [8.733, 2.277, 17.959], [4.171, 2.652, 22.468], [8.157, 6.918, 13.318], [1.585, 0.9, 21.364], [9.422, 7.725, 18.587], [3.024, 0.899, 22.889], [1.426, 6.16, 17.303], [0.173, 9.651, 20.878], [5.465, 7.901, 22.834], [7.756, 8.216, 17.526], [7.761, 4.252, 17.367], [3.024, 4.404, 22.899], [4.173, 6.151, 22.467], [0.141, 6.186, 18.847], [5.424, 9.646, 20.875], [8.789, 10.088, 18.016], [9.436, 4.66, 18.418], [3.265, 7.605, 15.304], [0.18, 6.146, 20.885], [2.499, 4.662, 15.411], [0.215, 0.895, 22.837], [7.947, 9.648, 21.081], [1.775, 8.224, 13.94], [2.609, 0.583, 16.881], [6.243, 9.544, 17.028], [3.73, 2.742, 16.863], [7.882, 8.963, 13.067], [0.325, 9.209, 11.805], [10.074, 3.741, 14.548], [6.552, 7.964, 19.257], [7.364, 0.586, 13.012], [8.027, 0.934, 18.3], [2.68, 1.618, 11.943], [6.592, 10.423, 15.041], [6.623, 2.779, 14.582]]}, "structure_after_r2SCAN": {"cell_angstrom": [10.5, 10.5, 28.0], "elements": "Si O Si O O Si Si O Si O O O O Si O Si O O O O Si O Si O O Si Si Si O O O O Si O O Si O O O Si O O O Si O Si O O O O O O O Si Si O O O O O O O Si Si Si O Si O O Si O O Hf Hf Hf Hf Hf O O O Hf Hf O Hf Hf O O O O O O Hf O O O O O O Hf Hf O Hf O O O O O O Hf O O O Hf O Hf O Hf Hf O O O O O Hf O Hf O O O O O Hf Hf O Hf Hf O O O O O O O O Ag Ag O O Ag Be Ag O O Be O Ag Ag", "tags": "1111001010010000000001011110000101010010101000101011001100011111111100112221222221112211211212121111121211121212221211212212121212211221211121221111111111111", "positions_angstrom": [[7.142, 4.79, 8.9], [6.192, 2.921, 16.839], [1.728, 1.029, 13.181], [8.197, 7.568, 15.657], [0.617, 8.298, 5.593], [5.634, 7.336, 8.274], [5.647, 3.972, 11.245], [6.863, 6.361, 8.723], [7.605, 6.427, 14.626], [8.092, 10.269, 7.669], [0.619, 5.64, 5.729], [4.994, 8.029, 9.562], [3.835, 1.949, 5.103], [0.667, 4.243, 6.559], [4.625, 6.351, 7.448], [8.202, 0.136, 6.075], [4.425, 3.103, 7.344], [7.179, 9.641, 5.263], [0.771, 4.534, 8.157], [8.822, 2.155, 8.303], [4.677, 1.736, 8.183], [5.853, 4.135, 9.642], [8.435, 2.931, 6.937], [2.358, 8.602, 9.481], [6.889, 4.75, 11.981], [3.079, 5.77, 11.2], [3.112, 0.903, 10.564], [1.352, 7.004, 6.189], [7.817, 1.752, 5.952], [5.42, 7.312, 5.101], [9.778, 3.491, 6.237], [-0.049, 9.387, 10.265], [3.579, 0.453, 5.746], [5.926, 2.394, 11.629], [2.006, 3.444, 6.126], [3.693, 8.513, 10.376], [9.753, 10.49, 5.594], [1.272, 7.04, 7.822], [3.534, 7.323, 11.505], [5.799, 8.831, 5.668], [3.91, 10.009, 10.968], [2.869, 7.014, 5.64], [2.879, 0.774, 14.354], [7.788, 0.97, 8.718], [6.238, 1.427, 8.507], [0.658, 9.84, 6.091], [8.415, 4.572, 9.89], [2.009, 0.063, 5.536], [0.21, 6.281, 10.101], [0.725, 9.852, 7.7], [7.804, 0.745, 10.34], [5.965, 6.357, 14.739], [3.978, 0.544, 7.324], [3.627, 3.347, 5.948], [0.273, 6.226, 11.719], [1.819, 0.61, 9.662], [5.976, 8.555, 7.261], [4.214, 4.76, 5.35], [7.401, 4.099, 7.46], [1.749, 5.568, 12.123], [0.169, 7.717, 12.313], [4.015, 1.876, 9.655], [8.41, 4.343, 11.5], [1.234, 5.874, 8.934], [7.379, 1.564, 11.696], [4.237, 4.707, 11.61], [1.132, 9.699, 9.254], [9.683, 5.085, 12.17], [4.566, 9.791, 5.185], [4.319, 6.324, 5.845], [8.51, 2.755, 11.902], [2.682, 5.605, 9.641], [6.668, 4.412, 21.207], [9.256, 2.658, 22.306], [4.005, 9.661, 22.298], [2.42, 4.375, 17.364], [9.258, 9.658, 22.303], [8.109, 0.912, 22.731], [5.259, 6.159, 20.722], [2.537, 6.16, 20.918], [1.422, 4.412, 21.21], [5.208, 6.107, 18.581], [4.011, 5.874, 16.888], [-0.115, 2.757, 18.537], [9.255, 6.157, 22.305], [5.299, 4.414, 22.682], [1.253, 7.915, 19.106], [1.121, 9.283, 16.904], [0.049, 7.913, 22.672], [3.963, 8.057, 18.329], [6.456, 4.337, 19.041], [1.422, 7.912, 21.202], [4.564, 3.886, 14.186], [8.107, 4.412, 22.734], [0.83, 10.268, 12.742], [0.048, 4.407, 22.679], [8.122, 4.92, 15.273], [0.715, 0.907, 18.998], [4.11, 5.834, 14.889], [2.442, 7.795, 17.046], [3.985, 0.85, 18.54], [6.671, 7.906, 21.203], [0.969, 2.973, 16.954], [2.534, 2.663, 20.922], [6.559, 0.923, 19.004], [3.926, 4.346, 18.811], [1.131, 2.419, 13.832], [0.01, 2.654, 20.724], [5.014, 2.633, 18.444], [7.789, 6.157, 20.912], [6.79, 6.18, 17.384], [5.256, 2.669, 20.722], [6.672, 0.911, 21.204], [2.534, 9.662, 20.91], [-0.017, 9.557, 18.543], [5.298, 0.913, 22.67], [3.038, 2.824, 14.798], [5.11, 9.754, 18.604], [8.108, 7.904, 22.731], [1.2, 4.411, 19.114], [7.784, 2.663, 20.917], [2.858, 7.915, 22.729], [8.583, 2.283, 17.803], [4.005, 2.663, 22.308], [8.035, 6.891, 13.176], [1.419, 0.911, 21.204], [9.275, 7.74, 18.44], [2.858, 0.91, 22.729], [1.283, 6.17, 17.151], [0.007, 9.662, 20.718], [5.299, 7.912, 22.675], [7.616, 8.224, 17.374], [7.615, 4.256, 17.226], [2.858, 4.414, 22.739], [4.007, 6.162, 22.308], [-0.013, 6.197, 18.686], [5.258, 9.657, 20.715], [8.643, 10.104, 17.849], [9.288, 4.668, 18.276], [3.152, 7.622, 15.192], [0.014, 6.156, 20.725], [2.364, 4.664, 15.264], [0.048, 0.906, 22.678], [7.781, 9.658, 20.921], [1.658, 8.275, 13.866], [2.433, 0.594, 16.765], [6.11, 9.559, 16.864], [3.586, 2.757, 16.745], [7.763, 8.929, 12.896], [0.216, 9.195, 11.739], [9.934, 3.698, 14.47], [6.411, 7.985, 19.099], [7.319, 0.576, 12.967], [7.872, 0.942, 18.117], [2.649, 1.608, 11.931], [6.513, 10.446, 14.909], [6.538, 2.783, 14.454]]}, "run_times": ["melt and quench of 2 cells with the learned potential PET-MAD, 64 runs (157 atoms): 2,013 to 5,368 s each on 4 vCPUs (AMD EPYC, Intel Xeon).", "r²SCAN relaxation, 124 runs (157 atoms): 107 to 749 s each on 16 vCPUs (AMD EPYC, Intel Xeon).", "HSE06 single point, 4 runs (157 atoms): 592 to 692 s each on 16 vCPUs (AMD EPYC)."]}